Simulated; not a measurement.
{"formula": "Sr(OH)2", "space_group": "Pnma", "property": "Seebeck coefficient against doping and temperature", "of": {"carriers": "electrons"}, "method": {"name": "Boltzmann equation at a constant relaxation time, on r²SCAN's bands with spin–orbit coupling", "program": "Our DFT code and BoltzTraP2 26.3.1", "known_error": "In our only tests with gaps over 1 eV in r²SCAN, on three oxides and TiCoSb, whose gaps reach 2.2 eV, it fell short of all 14 measured coefficients, typically by a third. Our checks add no k-points between the lines that a note describes, so a value can occasionally be off by several times what they show, above all where many bands cross near an edge, as in a supercell."}, "notes": ["Each mass is that of one parabolic band with as many electrons and the same conductivity or Seebeck coefficient.", "The values without an axis are for grains of all orientations side by side.", "While one sign of carrier conducts, the coefficient depends on how the relaxation time changes with energy, and not on its length. The second set of values has scattering in proportion to the density of states, which in doped crystals missed measurements by more, nearly always falling short, and sometimes had the wrong sign.", "The highest power factor is sought among the dopings of 10¹⁷ to 10²¹ per cm³ that give the coefficient the carriers' own sign, and leave the Fermi level within 0.5 eV of the gap.", "Doping only moves the Fermi level in the static crystal's bands, which is crude at 10²¹ per cm³. Phonon drag and polarons are left out, and whether the crystal can be so doped or so heated isn't calculated.", "The remaining notes are on the crystal's structure and ground state.", "The gap in r²SCAN is typically 20 to 30% too narrow, by our tests."], "values": {"net_doping_per_cm3": [1e+18, 1e+19, 1e+20, 1e+21], "seebeck_coefficient_microvolt_per_K": {"300 K": [-396, -206, -65, null], "600 K": [-487, -291, -119, null], "900 K": [-540, -344, -161, null]}, "seebeck_coefficient_with_scattering_by_density_of_states_microvolt_per_K": {"300 K": [-352, -166, -41, null], "600 K": [-439, -246, -83, null], "900 K": [-490, -295, -117, null]}, "seebeck_coefficient_by_axis_microvolt_per_K": {"a": {"300 K": [null, null, -65, null], "600 K": [-487, -292, -120, null], "900 K": [-541, -344, -161, null]}, "b": {"300 K": [-396, -206, -65, null], "600 K": [-487, -291, -119, null], "900 K": [-540, -343, -160, null]}, "c": {"300 K": [-396, -206, -65, null], "600 K": [-486, -291, -119, null], "900 K": [-540, -343, -160, null]}}, "conductivity_over_relaxation_time_1e18_per_ohm_m_s": {"300 K": [0.059, 0.59, 5.6, null], "600 K": [0.057, 0.57, 5.5, null], "900 K": [0.056, 0.56, 5.4, null]}, "conductivity_over_relaxation_time_by_axis_1e18_per_ohm_m_s": {"a": {"300 K": [null, null, 5.4, null], "600 K": [0.055, 0.55, 5.3, null], "900 K": [0.053, 0.53, 5.2, null]}, "b": {"300 K": [0.065, 0.65, 6.2, null], "600 K": [0.063, 0.63, 6.1, null], "900 K": [0.061, 0.61, 5.9, null]}, "c": {"300 K": [0.056, 0.55, 5.3, null], "600 K": [0.054, 0.54, 5.2, null], "900 K": [0.053, 0.52, 5.1, null]}}, "fermi_level_above_the_conduction_band_bottom_eV": {"300 K": [-0.05, 0.02, 0.16, null], "600 K": [-0.16, -0.04, 0.14, null], "900 K": [-0.29, -0.11, 0.12, null]}, "conductivity_mass_in_electron_masses": {"300 K": [0.48, 0.48, 0.5, null], "600 K": [0.49, 0.49, 0.51, null], "900 K": [0.51, 0.51, 0.52, null]}, "seebeck_mass_in_electron_masses": {"300 K": [0.47, 0.47, 0.48, null], "600 K": [0.47, 0.48, 0.48, null], "900 K": [0.48, 0.48, 0.48, null]}, "highest_power_factor_over_relaxation_time_1e10_W_per_m_K2_s": {"300 K": 2.9, "600 K": 7.9, "900 K": 14}, "doping_at_that_power_factor_per_cm3": {"300 K": 3e+19, "600 K": 8e+19, "900 K": 1e+20}, "seebeck_coefficient_at_that_power_factor_microvolt_per_K": {"300 K": -132, "600 K": -134, "900 K": -135}, "gap_of_these_bands_eV": 4.78}, "structure": {"cell": {"a": 9.833, "b": 3.915, "c": 6.041}, "sites": [["Sr", "4c", 0.1602, 0.25, 0.102], ["O", "4c", 0.3737, 0.25, 0.8706], ["O", "4c", 0.3939, 0.25, 0.3473], ["H", "4c", 0.4093, 0.25, 0.1885], ["H", "4c", 0.4717, 0.25, 0.8718]], "relaxed_in": "r²SCAN", "starting_structure": "a calculated one from the Materials Project"}, "ground_state": {"method": "r²SCAN", "program": "our DFT code", "energy_above_hull_meV_per_atom": 0, "magnetic_order": "none"}, "notes_on_the_results": {"notes": ["The bands have a gap of 4.78 eV, against a gap of 4.78 eV without spin–orbit coupling.", "Within 0.3 eV of their bottom, the conduction bands have minima at Γ (one valley).", "The sums count the calculated bands' states within 1.2 eV of the band edges, with BoltzTraP2's limit on the Fermi function's argument (fd._FD_XMAX) set to 60. For the second set, our script finds the mean squared velocity at each energy in bins of 0.005 meV, on up to eight randomly shifted k-meshes.", "BoltzTraP2 interpolated the bands from 316 k-points that symmetry leaves distinct, and misses further points near the edges by about 1 meV. The crystal's lattice planes lie up to 9.8 Å apart, so each k-point near a band edge was put on a line of 12 across the zone, at right angles to those planes. As a check, the sums were repeated with lines of half as many, and with a Fourier series that is smoother from one line to the next, each time with other random shifts. That changes the given tables of Seebeck coefficients and conductivities by 5% or less, with a coefficient's size taken as at least 86 μV/K and at most 500. Any that it changes by over 5%, or doesn't give, is null, as is an axis's coefficient wherever its conductivity is. So is any mass or power factor that rests on one, or itself changes by over 10%, or whose best doping isn't settled.", "A Seebeck coefficient is also null where the Fermi level would lie over 0.5 eV beyond the gap, which wasn't calculated.", "The remaining notes are on the crystal's structure and ground state.", "An estimate puts this formula's other structure higher. It rests on a stored DFT result in ABINIT's r²SCAN, shifted by a fit to the scale of our DFT code's r²SCAN. Only the shift depends on a structure that a learned potential relaxed."]}, "run_times": {"this_property": ["Our DFT code, r²SCAN+SOC single point with band energies, 3 runs (20 atoms, 40 k-points): from 14 s (bands at 40 k-points) to 22 s (bands at 82 k-points) on 16 vCPUs (Intel Xeon), summing to 56 s.", "Our DFT code, r²SCAN+SOC single point with band energies (20 atoms, 40 k-points, bands at 211 k-points): 71 s on 16 vCPUs (Intel Xeon).", "BoltzTraP2, band interpolation and Boltzmann transport, 3 runs (20 atoms, 18 bands): from 16 s to 18 s (both of those: 316 irreducible k-points) on 4 vCPUs (AMD EPYC), summing to 51 s.", "BoltzTraP2, band interpolation and search for valleys (20 atoms, 18 bands, 111 irreducible k-points): 2 s on 4 vCPUs (Intel Xeon).", "Together these used 37 vCPU-minutes."]}}